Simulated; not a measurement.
{"formula": "SiPI", "space_group": "Pca2_1", "property": "electric field gradients and quadrupole couplings", "method": {"name": "r²SCAN+rVV10", "program": "dft", "known_error": "In our tests on 74 crystals, 83 quadrupole couplings of various elements lay typically 10% from the measured ones, and within 25% four times in five, though small ones can be far off."}, "notes": ["The gradients are for atoms at rest. Vzz is the tensor's principal value of largest size. A coupling is the size of eQVzz/h, for the isotope's tabulated quadrupole moment Q (Stone, IAEA, INDC(NDS)-0833, 2021).", "Spin–orbit coupling is left out, which can move the gradients at and beside I. In our tests it moved some heavy elements' by next to nothing, and Bi's in Bi₂Se₃ by over half.", "The remaining notes are on the crystal's structure and ground state.", "The gap in r²SCAN+rVV10 is typically 20 to 30% too narrow, by our tests.", "With spin–orbit coupling a gap in r²SCAN+rVV10 is usually too narrow, so it needn't be nearer the real one than the gap without."], "values": {"sites": {"Si": {"Vzz_1e21_V_per_m2": 2.48, "asymmetry": 0.22}, "P": {"Vzz_1e21_V_per_m2": -6.72, "asymmetry": 0.11}, "I": {"Vzz_1e21_V_per_m2": 73.6, "asymmetry": 0.04, "Vzz_axis": "towards a neighbouring Si", "isotope": "127I", "quadrupole_coupling_size_MHz": 1225, "highest_NQR_line_MHz": 367}}}, "structure": {"cell": {"a": 6.322, "b": 9.075, "c": 5.955}, "sites": [["Si", "4a", 0.0954, 0.0999, 0], ["P", "4a", 0.0668, 0.1049, 0.3801], ["I", "4a", 0.0233, 0.652, 0.3877]], "relaxed_in": "r²SCAN+rVV10", "starting_structure": "a calculated one from the Alexandria database"}, "ground_state": {"method": "r²SCAN+rVV10", "program": "dft", "energy_above_hull_meV_per_atom": 22, "magnetic_order": "none"}, "notes_on_the_results": {"notes": ["Among the atoms of I, Vzz lies along 4 different directions.", "By Löwdin's projections, I's p orbital along the axis of Vzz holds 1.35 electrons, and the two across it 1.90 each on average. These counts move charge from anions to cations, so they compare only between sites with like neighbours, and to about 0.03 electron. In our tests such counts followed large changes of a gradient, but not always those of about 10%."]}, "run_times": {"this_property": ["r²SCAN+rVV10 single point with electric field gradients (12 atoms, 120 k-points): 39 s on 4 vCPUs (Intel Xeon).", "r²SCAN+rVV10 single point (12 atoms, 120 k-points): 73 s on 4 vCPUs (Intel Xeon).", "Together these used 7.5 vCPU-minutes."]}}